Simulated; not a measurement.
{"formula": "LaSb3O9", "space_group": "Cmcm", "property": "point defect", "of": {"defect": "O vacancy", "site": ["O", "16h", 0.196, 0.112, 0.0984]}, "method": {"name": "DD-RSH-CAM supercell at one k-point, with the atoms held where r²SCAN left them after a search in PBEsol, and corrected for its size", "program": "Our DFT code for the hybrid's energies, with VASP 6.6.1 for the search and the defect's orbitals, our DFT code for the band gap and the permittivities, and pydefect 0.10.1 for the correction", "known_error": "Seven anion vacancies' levels were 0.2 eV from measured ones on average. Those checks against measurement, and any on this hybrid's levels in the notes, took its energies from VASP, and weren't repeated with our DFT code's, which are used here."}, "notes": ["In our tests on nine oxides of Zn, Cd or main-group metals, DD-RSH-CAM's gap was always wider than the measured one, by 0.7 eV on average. So this gap may be too wide, and levels may lie nearer one edge or both than is given.", "The remaining notes are on the crystal's structure and ground state.", "The gap in r²SCAN is typically 20 to 30% too narrow, by our tests."], "caution": "Some of these results are doubtful; see the notes after them.", "values": {"host_band_gap_eV": 5.06, "stable_charges": [2, 0], "further_charges_may_be_stable": true, "transition_levels": [{"charges": "+2/0", "above_valence_band_eV": 3.59, "below_conduction_band_eV": 1.47}]}, "structure": {"cell": {"a": 6.556, "b": 8.894, "c": 11.816}, "sites": [["La", "4c", 0, 0.2552, 0.25], ["Sb", "4a", 0, 0, 0], ["Sb", "8f", 0, 0.3783, 0.5917], ["O", "4c", 0, 0.5607, 0.25], ["O", "8f", 0, 0.1638, 0.6151], ["O", "8f", 0, 0.3961, 0.074], ["O", "16h", 0.196, 0.112, 0.0984]], "relaxed_in": "r²SCAN", "starting_structure": "a measured one from the Crystallography Open Database"}, "ground_state": {"method": "r²SCAN", "program": "our DFT code", "energy_above_hull_meV_per_atom": 0, "magnetic_order": "none"}, "notes_on_the_results": {"notes": ["Charges from +2 to 0 were calculated, in a supercell of 104 atoms whose images lie 11.0 Å apart. There, at one mean-value k-point, away from Γ, VASP relaxed nine defect structures with PBEsol, and then, with r²SCAN, the best at each charge that the defect held. A relaxation stops, often at its first step in the second functional, once it is predicted to gain under 4 meV more in the first or 8 meV in the second, and that gain is counted. One that runs out of steps may have up to 50 meV left. The size correction (after Kumagai and Oba) uses a static permittivity of 12.7 to 19.9 by axis. Of three sites it is on the one that is lowest at a charge of +2, by 0.02 and 0.36 eV in PBEsol. Its other charges were started only there, and on another site its levels may differ. Of the five sites that O has, only three were calculated.", "VASP then ran DD-RSH-CAM on three of the defect's structures and on the perfect cell, with the atoms held. Those are the states that were stable in r²SCAN or might become so, and the hybrid hasn't tested any other charge. The valence-band top is the perfect cell's highest level, moved by r²SCAN's step from its k-point to the true top, and the gap of 5.1 eV is DD-RSH-CAM's by our DFT code. These values leave out spin–orbit coupling, which hardly changes the ground state's gap. DD-RSH-CAM's share of exact exchange falls from 100% at short range to 26% at long range, which is the inverse of the crystal's electronic permittivity, and is half way between at 0.3 Å. Our DFT code then ran each of VASP's DD-RSH-CAM supercells again, with its own PAW files, starting from VASP's spins, and sought no other spin. The hybrid's energies and forces, the potentials for its size corrections and the perfect cell's levels are all our DFT code's. VASP's runs give only the shapes and heights of the defect's orbitals, which decide whether a state counts, and the atoms' shares of the spin.", "As the Fermi level rises through the gap, the defect's charge goes from +2 to 0. (+2/0) lies 3.59 eV above the valence-band top and 1.47 eV below the conduction-band bottom. It takes more than one electron at once, but there the charge +1 lies 0.10 eV higher, so near that a negative U isn't shown. No negative state was found to be stable in the gap.", "Counting from the valence-band top, the study from r²SCAN's energies, in HSE06's gap of 3.5 eV, has (+2/0) at 2.29 eV. That puts (+2/0) 1.22 eV below HSE06's conduction-band bottom.", "At a charge of +2, its 2 nearest Sb (at first 2.00 Å away) move about 0.25 Å outwards. At a charge of 0, its 2 nearest Sb (at first 2.00 Å away) move by up to 0.1 Å outwards and 0.2 Å inwards.", "At a charge of +1, DD-RSH-CAM leaves a force of 0.9 eV/Å, net of any in the perfect cell, on an atom of a localised state that misses being stable by 0.10 eV, so that state might gain up to some tenths of an eV by relaxing.", "No run was made at a negative charge, since the search stops where PBEsol shows no level of the defect's own for more electrons, so such a state isn't ruled out.", "The remaining notes are on the crystal's structure and ground state.", "The crystal's relaxation began in space group P2_1/m with 26 atoms in the primitive cell, and ended within 0.03 Å of the higher symmetry of space group Cmcm."]}, "run_times": {"this_property": ["Our DFT code, r²SCAN DFPT permittivity and Born charges with their ground state (26 atoms, 48 k-points, further k-points of its own for the field's response): 70 s on 16 vCPUs (AMD EPYC).", "Our DFT code, RPA@r²SCAN dielectric matrix at one q-point with its ground state (26 atoms, 3 k-points, 1,437 empty bands, 150 eV screening cutoff): 53 s on 16 vCPUs (AMD EPYC).", "Our DFT code, DD-RSH-CAM single point (26 atoms, 24 k-points): 2.7 min on 16 vCPUs (AMD EPYC).", "Our DFT code, r²SCAN single point (26 atoms, 24 k-points): 29 s on 4 vCPUs (Intel Xeon).", "Our DFT code, r²SCAN single point (26 atoms, 120 k-points): 14 s on 16 vCPUs (AMD EPYC).", "Our DFT code, HSE06 single point (26 atoms, 24 k-points): 1.8 min on 16 vCPUs (AMD EPYC).", "Our DFT code, r²SCAN single point with band energies (26 atoms, 72 k-points, bands at 4 k-points): 9 s on 16 vCPUs (AMD EPYC).", "Our DFT code, r²SCAN DFPT Γ-point phonons, permittivity and Born charges with their ground state (26 atoms, 48 k-points, further k-points of its own for the field's response): 2.1 min on 16 vCPUs (AMD EPYC).", "pydefect, finite-size charge corrections, 12 runs: 2 to 4 s each on 4 vCPUs, summing to 32 s.", "Our DFT code, DD-RSH-CAM single point of a supercell, 4 runs (1 k-point): from 5.8 min (103 atoms) to 21 min (104 atoms) on 4 vCPUs (Intel Xeon), summing to 58 min.", "Its runs, timed or not, include those on the perfect crystal, and the semilocal search for the defect's structures."]}}